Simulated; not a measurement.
{"formula": "La2AlSn", "space_group": "Amm2", "property": "relaxed structure and formation energy", "method": {"name": "r²SCAN", "program": "dft", "known_error": "On alloys and other crystals with few anions or none in our tests, it missed measured formation enthalpies by 0.05 eV per atom and volumes by 1.5% on average. Its competing phases and elements may have used any of our builds. Put on one zero, their energies agreed within 0.13 meV per atom in nine of ten, but about one magnetic run in fifty ended in another state."}, "notes": ["A learned potential took the relaxation's first steps, and DFT finished it. No distortion of lower symmetry was looked for, except any that an order of spins or orbitals brings, so the crystal may be unstable against one.", "The values with spin–orbit coupling rest on a further run, with no atom moved and the spins started along c. All the others leave it out.", "The hull is built from a list of measured and predicted phases of these elements, in the same method. Most of those were relaxed by a learned potential and then loosely by DFT, which in a few left the potential's cell as it was.", "The states at the Fermi level are averaged over about 0.1 eV.", "A label such as La1 counts that element's sites, in the structure's order.", "The formation energy is relative to double hcp La, fcc Al and grey Sn.", "Our list of phases has no other structure of this formula, so none was compared.", "r²SCAN puts grey tin, the reference for Sn, about 0.1 eV per atom too far below white tin, the metal (against the real difference in Mehl et al., arXiv:2010.07168). So a metal's formation energy can be about 0.1 eV too high for each Sn atom, as our fit to measured intermetallics also finds, with a wide scatter. That changes its energy above the hull only where elemental Sn is a competing phase.", "r²SCAN can give a metal moments that are too large, or that the real one lacks, and can choose the wrong order."], "caution": "Some of these results are doubtful; see the notes after them.", "values": {"formation_energy_eV_per_atom": -0.72, "energy_above_hull_meV_per_atom": 36, "cohesive_energy_eV_per_atom": 4.4, "band_gap_eV": 0.0, "states_at_fermi_level_per_eV_per_atom": 0.49, "unenhanced_sommerfeld_coefficient_mJ_per_K2_per_mol_of_atoms": 1.15, "density_g_per_cm3": 5.65, "volume_Å3_per_atom": 31.1, "magnetic_order": "ferromagnetic", "kind_of_order_is_decided_in_this_method": false, "net_moment_μB_per_formula_unit": 1.03, "formation_energy_with_spin_orbit_eV_per_atom": -0.723, "band_gap_with_spin_orbit_eV": 0.0, "states_at_fermi_level_with_spin_orbit_per_eV_per_atom": 0.49, "dimensions_of_bonding": 3, "is_polar": true, "nearest_neighbours_Å": {"Al–Sn": 2.8, "La–Al": 3.33, "La–Sn": 3.35}, "neighbours": {"La1": "4 Sn at 3.35 Å, 3 Al (1 at 3.37 and 2 at 3.51 Å) and 6 La (2 at 4.03 and 4 at 4.14 Å)", "La2": "4 Al at 3.33 Å, 3 Sn (1 at 3.44 and 2 at 3.47 Å) and 6 La (2 at 4.03 and 4 at 4.14 Å)", "Al": "2 Sn at 2.80 Å (103° apart) and 7 La (4 at 3.33, 1 at 3.37 and 2 at 3.51 Å)", "Sn": "2 Al at 2.80 Å (103° apart) and 7 La (4 at 3.35, 1 at 3.44 and 2 at 3.47 Å)"}, "lowest_mixture_of_other_formulas": [{"formula": "La4Sn3", "space_group": "I-43d", "share_of_atoms": 0.583, "formation_energy_eV_per_atom": -0.931, "structure_is_by_analogy": true}, {"formula": "LaAl2", "space_group": "Fd-3m", "share_of_atoms": 0.25, "formation_energy_eV_per_atom": -0.541, "structure_is_from": "the Materials Project"}, {"formula": "LaAl", "space_group": "Cmcm", "share_of_atoms": 0.167, "formation_energy_eV_per_atom": -0.466, "structure_is_from": "the Materials Project"}], "energy_above_that_mixture_meV_per_atom": 36}, "structure": {"cell": {"a": 4.398, "b": 4.745, "c": 11.923}, "sites": [["La", "2a", 0, 0, 0], ["La", "2b", 0.5, 0, 0.2834], ["Al", "2a", 0, 0, 0.7173], ["Sn", "2b", 0.5, 0, 0.5715]], "relaxed_in": "r²SCAN", "before_relaxation": {"source": "a guess, made by putting other elements into another crystal's structure, and relaxing or resizing it with learned potentials", "space_group": "Amm2", "cell": {"a": 4.358, "b": 4.713, "c": 11.891}, "sites": [["La", "2a", 0, 0, 0], ["La", "2b", 0.5, 0, 0.2833], ["Al", "2a", 0, 0, 0.7191], ["Sn", "2b", 0.5, 0, 0.5695]]}}, "notes_on_the_results": {"notes": ["The relaxed crystal is itself among the listed phases, one built by analogy with a form of La₂AlGe.", "The magnetic order is undecided, since the lowest states are too close to rank with confidence."]}, "run_times": {"relaxation_and_ground_state": ["The learned potential PET-MAD, first guess at the structure, which DFT may not use (4 atoms): 10 s on 4 vCPUs (AMD EPYC).", "r²SCAN single point, 11 runs: from 9 s (4 atoms, 420 k-points, light settings) to 34 s (8 atoms, 210 k-points, spin-polarised, light settings) on 4 vCPUs (AMD EPYC), summing to 3.8 min.", "r²SCAN single point, 7 runs (spin-polarised): from 16 s (8 atoms, 240 k-points, light settings) to 40 s (8 atoms, 880 k-points) on 16 vCPUs (AMD EPYC), summing to 2.9 min.", "r²SCAN relaxation, 3 runs (spin-polarised): from 12 s (4 atoms, 336 k-points, 6 steps) to 53 s (4 atoms, 1,760 k-points, 5 steps) on 16 vCPUs (AMD EPYC), summing to 87 s.", "r²SCAN single point with band energies (4 atoms, 1,760 k-points, bands at 268 k-points, spin-polarised): 30 s on 16 vCPUs (AMD EPYC).", "r²SCAN single point with density of states (4 atoms, 1,296 k-points, spin-polarised): 25 s on 16 vCPUs (AMD EPYC).", "r²SCAN+SOC single point with density of states (4 atoms, 1,296 k-points): 51 s on 16 vCPUs (AMD EPYC).", "Together these used 1.9 vCPU-hours."]}}